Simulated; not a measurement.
{"formula": "Al3RhS6", "space_group": "R-3", "property": "relaxed structure and formation energy", "method": {"name": "r²SCAN", "program": "dft", "known_error": "On compounds other than oxides and halides in our tests, it missed measured formation enthalpies by 0.06 eV per atom and volumes by 1.6% on average. Its competing phases and elements may have used any of our builds. Put on one zero, their energies agreed within 0.13 meV per atom in nine of ten, but about one magnetic run in fifty ended in another state."}, "notes": ["A learned potential took the relaxation's first steps, and DFT finished it. No distortion of lower symmetry was looked for, except any that an order of spins or orbitals brings, so the crystal may be unstable against one.", "The hull is built from a list of measured and predicted phases of these elements, in the same method. Most of those were relaxed by a learned potential and then loosely by DFT, which in a few left the potential's cell as it was.", "In our tests the cohesive energies of 22 transition metals missed by 0.4 eV per atom on average, and a compound carries its elements' errors in proportion.", "A label such as Al1 counts that element's sites, in the structure's order.", "The formation energy is relative to fcc Al, fcc Rh and orthorhombic S₈.", "Our list of phases has no other structure of this formula, so none was compared.", "The gap in r²SCAN is typically 20 to 30% too narrow, by our tests."], "structure": {"cell": {"a": 6.007, "c": 16.823}, "sites": [["Al", "3a", 0, 0, 0], ["Al", "6c", 0, 0, 0.3194], ["Rh", "3b", 0, 0, 0.5], ["S", "18f", 0.0122, 0.3204, 0.5883]], "relaxed_in": "r²SCAN", "before_relaxation": {"source": "a calculated one from the Alexandria database", "space_group": "R-3", "cell": {"a": 6.036, "c": 16.978}, "sites": [["Al", "3a", 0, 0, 0], ["Al", "6c", 0, 0, 0.3202], ["Rh", "3b", 0, 0, 0.5], ["S", "18f", 0.0124, 0.3199, 0.5886]]}}, "values": {"formation_energy_eV_per_atom": -1.008, "energy_above_hull_meV_per_atom": 81, "cohesive_energy_eV_per_atom": 4.4, "band_gap_eV": 1.27, "gap_is_direct": false, "least_direct_gap_eV": 1.32, "density_g_per_cm3": 3.57, "volume_Å3_per_atom": 17.52, "magnetic_order": "none", "dimensions_of_bonding": 3, "is_polar": false, "nearest_neighbours_Å": {"Al–S": 2.38, "Rh–S": 2.4}, "neighbours": {"Al1": "6 S at 2.40 Å [AlS₆ octahedron]", "Al2": "6 S (3 at 2.38 and 3 at 2.45 Å) [AlS₆ octahedron, angles 84 to 101°]", "Rh": "6 S at 2.40 Å [RhS₆ octahedron, angles 86 to 94°]", "S": "3 Al (1 at 2.38, 1 at 2.40 and 1 at 2.45 Å) and 1 Rh at 2.40 Å"}, "shortest_distances_of_other_pairs_Å": {"Al–Rh": 3.04, "Al–Al": 3.48}, "lowest_mixture_of_other_formulas": [{"formula": "Al2S3", "space_group": "I4_1/amd", "share_of_atoms": 0.75, "formation_energy_eV_per_atom": -1.244, "structure_is_from": "the Materials Project"}, {"formula": "Rh2S3", "space_group": "Pbcn", "share_of_atoms": 0.25, "formation_energy_eV_per_atom": -0.626, "structure_is_from": "the Materials Project"}], "energy_above_that_mixture_meV_per_atom": 81}, "notes_on_the_results": {"notes": ["Through its 6 S, Al1 shares edges with 6 Al, and corners with 6 Rh. Through its 6 S, Al2 shares a face with 1 Rh, edges with 6 Al, and corners with 3 Rh. Through its 6 S, Rh shares faces with 2 Al, and corners with 12 Al.", "No moments survive from a start with parallel spins.", "The band gap is indirect, from a point near k = (0.55, −0.46, 0.67) to a point near k = (0.37, −0.23, 1.17). The least direct gap lies at a point near k = (0.37, −0.25, 1.2). Here k is in the reciprocal axes of the conventional cell."]}, "run_times": {"relaxation_and_ground_state": ["The learned potential PET-MAD, first guess at the structure, which DFT may not use (10 atoms): 17 s on 4 vCPUs (AMD EPYC).", "r²SCAN single point, 2 runs (10 atoms): 8 s (4×4×4 k-mesh, spin-polarised) and 11 s (6×6×6 k-mesh) on 4 vCPUs (AMD EPYC).", "r²SCAN relaxation (10 atoms, 4×4×4 k-mesh, 4 steps): 9 s on 4 vCPUs (AMD EPYC).", "r²SCAN single point with band energies, 3 runs (10 atoms, 4×4×4 k-mesh): from 8 s (bands at 81 k-points) to 9 s (bands at 45 k-points) on 4 vCPUs (AMD EPYC), summing to 26 s.", "Together these used 4.7 vCPU-minutes."]}}